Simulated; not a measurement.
{"formula": "PrCdSbO", "space_group": "P4/nmm", "property": "refractive index and optical absorption", "method": {"name": "r²SCAN by independent particles, moved to HSE06's gap, without excitons, local fields, phonons or spin–orbit coupling", "program": "our DFT code", "known_error": "We have no test with 4f electrons held in the core, and in our tests on 54 other crystals with direct gaps over 1.2 eV, it missed the refractive index measured below the gap by 3% on average."}, "notes": ["If p, d or f levels of Sb form a band edge, spin–orbit coupling mixes them, which can brighten a weak or forbidden transition, though not one that parity forbids, and can shrink the spread between polarisations. The 4f electrons of Pr are held in the core, so every transition from or to them is missing, and the real crystal can absorb light below these onsets.", "The onsets share the error of HSE06's gap. In our tests on six semiconductors with 4f electrons in the core, HSE06's gap was narrower than the measured one, mostly an edge of absorption, by 0.35 eV on average and by up to 0.6.", "The remaining notes are on the crystal's structure and ground state.", "Pr is calculated as trivalent, with its 4f electrons held in the core, so their moment and levels are left out. Its PAW file is pslibrary's, regenerated with an added f projector that was set by agreement with VASP.", "Pr's filled 4f level can really lie above the anions' bands, and narrow the gap greatly.", "With spin–orbit coupling a gap in r²SCAN is usually too narrow, so it needn't be nearer the real one than the gap without.", "The ground state's values with spin–orbit coupling are our DFT code's without it, plus the changes that VASP finds in r²SCAN, since our DFT code can't add it with our PAW files that hold 4f electrons in the core."], "caution": "Some of these results are doubtful; see the notes after them.", "values": {"refractive_index_at_long_wavelengths": 3.25, "electronic_permittivity": 10.6, "refractive_index_at_589_nm": 4.06, "refractive_index_at_589_nm_by_polarisation": {"across c": 4.18, "along c": 3.81}, "birefringence_at_long_wavelengths": 0.008, "birefringence_at_589_nm": 0.364, "abbe_number": null, "onset_of_direct_absorption_at_1_per_μm_eV": 2.08, "onset_above_band_gap_eV": 0.86, "onset_of_direct_absorption_at_10_per_μm_eV": 2.34, "direct_absorption_at_589_nm_per_μm": 1.5, "efficiency_of_an_ideal_solar_cell_0.5_μm_thick_by_direct_absorption_percent": 11.2}, "structure": {"origin_choice": 2, "cell": {"a": 4.316, "c": 9.813}, "sites": [["Pr", "2c", 0.25, 0.25, 0.3892], ["Cd", "2a", 0.75, 0.25, 0], ["Sb", "2c", 0.25, 0.25, 0.8014], ["O", "2b", 0.75, 0.25, 0.5]], "relaxed_in": "r²SCAN", "starting_structure": "a calculated one from the Alexandria database"}, "ground_state": {"method": "r²SCAN", "program": "our DFT code", "energy_above_hull_meV_per_atom": 0, "magnetic_order_without_4f_moments": "none"}, "notes_on_the_results": {"notes": ["Every transition is moved up by 0.28 eV, which makes the least direct gap 1.69 eV, as in HSE06. The band gap in HSE06 is 1.22 eV, and without phonons nothing is absorbed between the two.", "The transition across r²SCAN's least direct gap, at Γ, is forbidden or nearly so: its Kane energy 2|p|²/m is under 0.01 eV. The first transition at that point whose mean Kane energy is 1 eV or more lies 0.34 eV higher.", "Direct absorption that is under 1 per μm, but can still matter in a thick piece, begins at the least direct gap of 1.69 eV.", "Some polarisation reaches 1 per μm at 2.05 eV, and at 2.40 eV all of them do, a spread of 0.35 eV. By axis, it is first reached at 2.05 eV across c and 2.40 eV along c.", "Up to 9 eV, the mean ε₂, smoothed by 0.1 eV, has peaks of 33 at 3.7 eV and 3.4 at 8.0 eV.", "Light of 589 nm lies above the direct gap, so the index there is the real part of a complex one, which we haven't tested and which can change fast with the wavelength. The mean index rises by 0.5230 from 656 to 486 nm, for an Abbe number of 5.9, which doesn't count, since the crystal absorbs at or near those wavelengths.", "Sunlight (AM1.5G) offers 39.1 mA/cm² above the band gap of 1.22 eV, of which a film 500 nm thick on a mirror, with no reflection at its front, absorbs 13.6 by direct transitions. With only the radiative loss of a perfect absorber with that gap, a film's efficiency would be 11.2%. With so indirect a gap a real film also absorbs with a phonon's help, as silicon does, and could be far more efficient.", "Spin–orbit coupling, which is left out, narrows the least direct gap by an estimated 0.21 eV, and may move the onsets by as much. The absorption at 589 nm could then be much stronger.", "The remaining notes are on the crystal's structure and ground state.", "The ground state's band edges weren't searched for again with spin–orbit coupling, so its gap with that may be too wide.", "Without spin–orbit coupling, a narrow gap in r²SCAN of a compound of Sb, Te, Hg or Tl can be too wide as well as too narrow."]}, "run_times": {"this_property": ["Our DFT code, HSE06 single point with band energies, 2 runs (8 atoms, 147 k-points): 1.7 min (bands at 1 k-point) and 4.6 min (bands at 7 k-points) on 16 vCPUs (Intel Xeon).", "Our DFT code, r²SCAN single point with independent-particle optics (8 atoms, 192 k-points, 48-point k-mesh for the optics, 97 bands, k·p interpolation between the k-points): 60 s on 4 vCPUs (Intel Xeon).", "Our DFT code, r²SCAN single point with independent-particle optics (8 atoms, 192 k-points, 1 k-point for the optics, 23 empty bands): 34 s on 4 vCPUs (Intel Xeon).", "Together these used 1.8 vCPU-hours."]}}